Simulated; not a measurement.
{"formula": "Tl2NpI2Br4", "space_group": "C2/m", "property": "relaxed structure and formation energy", "method": {"name": "r²SCAN+rVV10", "program": "dft", "known_error": "On compounds of Pa to Cm in our tests, with or without rVV10, it missed over 50 measured formation enthalpies by 0.07 to 0.08 eV per atom and 147 volumes by 2.2% on average."}, "notes": ["A learned potential took the relaxation's first steps, and DFT finished it. No distortion of lower symmetry was looked for, except any that an order of spins or orbitals brings, so the crystal may be unstable against one.", "The values with spin–orbit coupling rest on a further run, with no atom moved and the spins started along c. All the others leave it out. With Pa to Cm we haven't tested the coupling's effect on the formation energy against measurement, and it can differ much between functionals and between programs.", "The hull is built from a list of measured and predicted phases of these elements, in the same method. Most of those were relaxed by a learned potential and then loosely by DFT, which in a few left the potential's cell as it was.", "In our tests the cohesive energies of Th to Cm missed by up to 1 eV per atom.", "Without spin–orbit coupling, which lowers free atoms of Tl, Pb, Bi and Po, the cohesive energy is too high.", "Our list of phases has no other structure of this formula, so none was compared.", "A partly filled 5f shell has several states in r²SCAN, and a calculation can end in one that is up to 0.1 eV per atom above the lowest, with another gap and another ranking of the magnetic orders.", "The moments on neptunium are the spins alone, without the orbital moment, which opposes the spin and is usually as large or larger. The real moments on neptunium, and their order, may be quite different, or they may vanish.", "Neptunium has no stable isotope, so this crystal is radioactive.", "Its gap is called direct or indirect in the zone of the magnetic cell, which is twice as large as the crystal's primitive cell and folds its bands. r²SCAN puts the filled 5f levels of neptunium too high and the empty ones too low, so the real gap may be much wider than r²SCAN's, as it was by 1.5 to 2 eV in our tests of three dioxides.", "With spin–orbit coupling a gap in r²SCAN+rVV10 is usually too narrow, so it needn't be nearer the real one than the gap without.", "r²SCAN+rVV10 can choose the wrong magnetic order, or give one to a crystal that really has none."], "values": {"formation_energy_eV_per_atom": -1.233, "energy_above_hull_meV_per_atom": 27, "cohesive_energy_eV_per_atom": 3.28, "band_gap_eV": 1.49, "gap_is_direct": false, "least_direct_gap_eV": 1.51, "density_g_per_cm3": 6.15, "volume_Å3_per_atom": 36.6, "magnetic_order": "antiferromagnetic", "kind_of_order_is_decided_in_this_method": true, "net_moment_μB_per_formula_unit": 0.0, "formation_energy_with_spin_orbit_eV_per_atom": -1.187, "band_gap_with_spin_orbit_eV": 1.39, "dimensions_of_bonding": 3, "is_polar": false, "nearest_neighbours_Å": {"Np–Br": 2.75, "Np–I": 2.99, "Tl–Br": 3.38}, "neighbours": {"Tl": "4 Br (2 at 3.38 and 2 at 3.41 Å) and 1 I at 3.51 Å [2 more I at 3.91 Å]", "Np": "4 Br at 2.75 Å and 2 I at 2.99 Å [NpBr₄I₂ octahedron]", "I": "1 Np at 2.99 Å and 1 Tl at 3.51 Å", "Br": "1 Np at 2.75 Å and 2 Tl at 3.38 and 3.41 Å"}, "lowest_mixture_of_other_formulas": [{"formula": "Tl2NpBr5", "space_group": "Pnma", "share_of_atoms": 0.444, "formation_energy_eV_per_atom": -1.484, "structure_is_by_analogy": true}, {"formula": "NpBr3", "space_group": "P6_3/m", "share_of_atoms": 0.222, "formation_energy_eV_per_atom": -1.952, "structure_is_from": "the Materials Project"}, {"formula": "TlI3", "space_group": "Pnma", "share_of_atoms": 0.222, "formation_energy_eV_per_atom": -0.383, "structure_is_from": "the Materials Project"}, {"formula": "TlI", "space_group": "Cmcm", "share_of_atoms": 0.111, "formation_energy_eV_per_atom": -0.724, "structure_is_from": "the Materials Project"}], "energy_above_that_mixture_meV_per_atom": 27}, "structure": {"cell": {"a": 13.86, "b": 7.526, "c": 7.677, "beta": 124.63}, "sites": [["Tl", "4i", 0.243, 0, 0.7902], ["Np", "2a", 0, 0, 0], ["I", "4i", 0.2563, 0, 0.3467], ["Br", "8j", 0.0432, 0.2538, 0.7942]], "relaxed_in": "r²SCAN+rVV10", "before_relaxation": {"source": "a calculated one from the Alexandria database", "space_group": "C2/m", "cell": {"a": 14.01, "b": 7.78, "c": 8.105, "beta": 123.36}, "sites": [["Tl", "4i", 0.2461, 0, 0.7903], ["Np", "2a", 0, 0, 0], ["I", "4i", 0.2446, 0, 0.3474], ["Br", "8j", 0.0567, 0.2485, 0.8223]]}}, "notes_on_the_results": {"notes": ["Through its 1 I and 4 Br, Tl shares edges with 2 Tl and 1 Np, and corners with 3 Np. Through its 2 I and 4 Br, Np shares edges with 2 Tl, and corners with 6 Tl.", "The formation energy is relative to hcp Tl, α-Np, solid I₂ and solid Br₂."]}, "run_times": {"relaxation_and_ground_state": ["The learned potential PET-OMat, first guess at the structure, which DFT may not use (9 atoms): 13 s on 4 vCPUs (Intel Xeon).", "r²SCAN+rVV10 single point, 7 runs (9 atoms): from 56 s (3×3×3 k-mesh, light settings) to 2.3 min (3×3×3 k-mesh, spin-polarised) on 4 vCPUs (Intel Xeon), summing to 9.0 min.", "r²SCAN+rVV10 single point, 5 runs (18 atoms, spin-polarised, light settings): from 24 s (18 k-points) to 3.7 min (16 k-points) on 16 vCPUs, summing to 5.8 min.", "r²SCAN+rVV10 relaxation, 5 runs (spin-polarised): from 66 s (9 atoms, 5×5×5 k-mesh, 2 steps) to 9.3 min (18 atoms, 18 k-points, 12 steps) on 16 vCPUs (Intel Xeon), summing to 25 min.", "r²SCAN+rVV10 single point with band energies, 4 runs (18 atoms, spin-polarised): from 1.7 min (12 k-points, bands at 10 k-points) to 9.0 min (64 k-points, bands at 30 k-points) on 16 vCPUs (Intel Xeon), summing to 25 min.", "r²SCAN+rVV10+SOC single point with band energies, 2 runs (18 atoms, 12 k-points): 9.2 min (bands at 10 k-points) and 74 min (with a search for the band edges over many further k-points) on 16 vCPUs (Intel Xeon).", "Together these used 38 vCPU-hours."]}}